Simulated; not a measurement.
{"formula": "BaNb2V2O11", "space_group": "R-3m", "property": "orbital make-up of the electronic states", "method": {"name": "r²SCAN, with Löwdin's projections of the states", "program": "our DFT code", "known_error": "In our tests on 61 crystals, our DFT code and VASP agreed within 0.05 eV on a centre and 1 point on a share nine times in ten, but another choice of orbitals often changes a share by 10 to 60% of itself, and typically moves a centre by 0.1 eV, or by 0.3 for an early metal's d and 0.7 for a metal's p."}, "notes": ["Our DFT code projects the states on free atoms' orbitals, made orthogonal by Löwdin's method, and our own script averages over energy, so counts and shares are approximate.", "A shell's centre is the mean energy of the middle 80% of its filled states, over all its element's atoms, and its marks are the means around their 10% and 90% points. Its count includes its share of the bonds, so a formally empty shell has one too.", "What a shell has below the lowest energy that is counted, as in the 2s bands of N, O and F, is left out, so its count can be short.", "Energies are from the valence-band top, and states are counted down to −12 eV, or −17 for Ba 5p. A shell may have gaps between its marks, so its centre is a mean and needn't be a level. Weight in a distant band can pull a mark far out, and the centre too.", "The shares of the highest filled and the lowest empty state are means over any states that are degenerate with them. Those within 0.3 eV can differ, since a flatter band nearby can outweigh that state.", "The rest of the states lies in shells that aren't named, such as most elements' outer s, or in no orbital, as between the atoms. Most metals' empty p shells aren't projected on, so their neighbours' counts and shares take in part of that weight.", "The empty d shell of Ba is projected on for the shares, and not for the counts.", "The d shell of Ba is wide enough to take in part of the neighbours' states, so its weight in the filled states can be too high.", "These states are calculated without spin–orbit coupling, which would split Ba 5p.", "The remaining notes are on the crystal's structure and ground state.", "In our tests on thirteen oxides of pentavalent V, the gap in r²SCAN was from 13% narrower than the measured one to 30% wider, and more often wider."], "structure": {"cell": {"a": 5.556, "c": 28.254}, "sites": [["Ba", "3a", 0, 0, 0], ["Nb", "6c", 0, 0, 0.1306], ["V", "6c", 0, 0, 0.3982], ["O", "6c", 0, 0, 0.3401], ["O", "9d", 0.5, 0, 0.5], ["O", "18h", 0.1616, 0.8384, 0.0831]], "relaxed_in": "r²SCAN", "starting_structure": "a calculated one from the Materials Project"}, "values": {"filled_shells": {"Ba 5p": {"electrons_per_atom": 5.9, "centre_eV": -10.3, "lower_mark_eV": -10.4, "upper_mark_eV": -9.7}, "Nb 4d": {"electrons_per_atom": 2.4, "centre_eV": -3.77, "lower_mark_eV": -5.2, "upper_mark_eV": -2.0}, "V 3d": {"electrons_per_atom": 2.9, "centre_eV": -3.05, "lower_mark_eV": -4.3, "upper_mark_eV": -2.0}, "O 2p": {"electrons_per_atom": 4.8, "centre_eV": -2.17, "lower_mark_eV": -4.3, "upper_mark_eV": -0.5}}, "shares_within_0.3_eV_of_the_valence_band_top_percent": {"O 2p": 98, "the rest": 1}, "shares_within_0.3_eV_of_the_conduction_band_bottom_percent": {"Nb 4d": 67, "V 3d": 22, "O 2p": 9, "Ba 5d": 1, "the rest": 2}, "shares_of_the_highest_filled_state_percent": {"O 2p": 100}, "shares_of_the_lowest_empty_state_percent": {"Nb 4d": 67, "V 3d": 26, "O 2p": 4, "Ba 5d": 1, "the rest": 2}}, "ground_state": {"method": "r²SCAN", "program": "our DFT code", "energy_above_hull_meV_per_atom": 0, "magnetic_order": "none"}, "notes_on_the_results": {"notes": ["The highest energy at which Ba 5p holds most of the states is −10.21 eV, and the next band begins 4.85 eV above that."]}, "run_times": {"this_property": ["Our DFT code, r²SCAN single point with density of states, 2 runs (16 atoms, 6×6×6 k-mesh, 12×12×12 k-mesh for the density of states): 29 to 41 s each on 16 vCPUs (Intel Xeon).", "Of these, the runs added for the analysis of the shells used 7.7 vCPU-minutes.", "Of these, the runs added for the analysis of the band edges used 11 vCPU-minutes."]}}